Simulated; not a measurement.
{"formula": "TaNiAu", "space_group": "C2/m", "property": "Mössbauer parameters", "of": {"nucleus": "197Au"}, "method": {"name": "r²SCAN", "program": "dft", "known_error": "Those of linear gold(I) were 11 to 38% too small, and those of square-planar gold(III) up to 1.9 mm/s off, most of all where the measured one is near zero."}, "notes": ["Spin–orbit coupling is left out, which can move the gradients at and beside Ta and Au. In our tests it moved some heavy elements' by next to nothing, and Bi's in Bi₂Se₃ by over half.", "Where the asymmetry is near 1, the signs and Vzz's axis say little.", "The line was fitted to shifts from −1.47 to +2.45 mm/s, so one outside that range may be further off."], "structure": {"cell": {"a": 9.047, "b": 2.993, "c": 7.318, "beta": 114.38}, "sites": [["Ta", "4i", 0.0047, 0, 0.2799], ["Ni", "4i", 0.3314, 0, 0.4267], ["Au", "4i", 0.331, 0, 0.904]], "relaxed_in": "r²SCAN", "starting_structure": "a calculated one from the Alexandria database"}, "values": {"sites": {"Au": {"isomer_shift_mm_per_s": null, "quadrupole_splitting_mm_per_s": -0.53, "Vzz_1e21_V_per_m2": -4.44, "asymmetry": 0.89, "Vzz_axis": "at 36° to its shortest bond (to Ni)"}}}, "ground_state": {"method": "r²SCAN", "program": "dft", "energy_above_hull_meV_per_atom": 34, "magnetic_order": "none"}, "notes_on_the_results": {"notes": ["The parameters are for atoms at rest. Velocities are for the γ ray of 77.3 keV. The splitting has the sign of eQVzz, for the ground level's tabulated quadrupole moment Q of +547 mb (Stone, IAEA, INDC(NDS)-0833, 2021).", "At Au the isomer shift comes out as +3.64 mm/s.", "By Löwdin's projections in the DFT code, Au's d orbitals hold 9.54 electrons, and dxy + dx²−y² − (dxz + dyz)/2 − dz² is +0.04, with z along the axis of Vzz. These counts move charge from anions to cations, so they compare only between sites with like neighbours, and to about 0.03 electron. A positive imbalance makes Vzz more positive, but uneven p orbitals, which aren't counted, often outweigh it.", "The isomer shift is against a source in Pt, from the density at the nucleus by a straight line that is fitted to the measured shifts of 12 sites. It misses those by nearly a fifth of their range, so the shift isn't given as a value."]}, "run_times": {"this_property": ["r²SCAN single point with electric field gradients (6 atoms, 4,500 k-points): 37 s on 16 vCPUs (Intel Xeon).", "r²SCAN single point with electric field gradients on a coarser k-mesh as a check (6 atoms, 2,100 k-points): 2.7 min on 4 vCPUs (Intel Xeon).", "r²SCAN single point (6 atoms, 972 k-points): 40 s on 4 vCPUs (AMD EPYC).", "Together these used 23 vCPU-minutes."]}}